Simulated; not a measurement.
{"formula": "Cr4OF11", "space_group": "P2", "property": "infrared spectrum", "method": {"name": "r²SCAN+U (U = 1 eV on Cr), from the harmonic vibrations at Γ and the Born charges, with those charges from Berry phases, and with the electronic permittivity in HSE06", "program": "dft", "known_error": "In our tests of r²SCAN on 200 measured infrared and Raman lines of 41 crystals, half of the frequencies were within 1.6% and nine in ten within 7%, soft ones worst, but no intensity was compared with a measurement; none of those tests was on a magnet."}, "notes": ["In our tests HSE06's electronic permittivity was 5% below the measured one in MnO, and 7 to 25% below PBEsol+U's in four oxides.", "By symmetry, the optical modes are 21A + 24B, seen in both Raman and infrared spectra.", "Only a few kinds of bond are examined in naming a mode's motion, so it may also stretch others.", "The lines are at their harmonic, transverse frequencies. Stability away from Γ wasn't calculated. Intensities are areas, averaged over directions and for a mole of the formula as it's written. A relative one has the largest as 100. Brackets give the direction of the field that is absorbed. Only the main shares of the kinetic energy are given.", "The remaining notes are on the crystal's structure and ground state.", "In our tests on five chlorides and bromides, the gap in r²SCAN with a U was up to 1.5 eV too narrow. We have tested no fluoride, whose gap may be several eV too narrow.", "r²SCAN+U can choose the wrong magnetic order, or give one to a crystal that really has none."], "caution": "Some of these results are doubtful; see the notes after them.", "values": {"infrared_active_lines": 45, "strongest_line_cm-1": 523, "its_intensity_km_per_mol": 1381, "total_intensity_km_per_mol": 7025, "highest_polar_longitudinal_frequency_cm-1": 705, "lines": [{"frequency_cm-1": 102, "symmetry": "A (∥ b)", "relative_intensity": 0, "raman_active": true, "kinetic_energy": "Cr 55%, F 45%"}, {"frequency_cm-1": 111, "symmetry": "B (⊥ b)", "relative_intensity": 0, "raman_active": true, "kinetic_energy": "Cr 51%, F 48%"}, {"frequency_cm-1": 155, "symmetry": "B (⊥ b)", "relative_intensity": 0, "raman_active": true, "kinetic_energy": "F 96%"}, {"frequency_cm-1": 162, "symmetry": "B (⊥ b)", "relative_intensity": 0, "raman_active": true, "kinetic_energy": "F 95%"}, {"frequency_cm-1": 162, "symmetry": "A (∥ b)", "relative_intensity": 0, "raman_active": true, "kinetic_energy": "F 98%"}, {"frequency_cm-1": 168, "symmetry": "B (⊥ b)", "relative_intensity": 0, "raman_active": true, "kinetic_energy": "Cr 71%, F 25%"}, {"frequency_cm-1": 183, "symmetry": "B (⊥ b)", "relative_intensity": 0, "raman_active": true, "kinetic_energy": "F 79%, O 19%"}, {"frequency_cm-1": 200, "symmetry": "B (⊥ b)", "relative_intensity": 3, "raman_active": true, "kinetic_energy": "F 90%"}, {"frequency_cm-1": 203, "symmetry": "A (∥ b)", "relative_intensity": 0, "raman_active": true, "kinetic_energy": "F 82%, Cr 16%"}, {"frequency_cm-1": 207, "symmetry": "A (∥ b)", "relative_intensity": 0, "raman_active": true, "kinetic_energy": "F 89%"}, {"frequency_cm-1": 221, "symmetry": "A (∥ b)", "relative_intensity": 1, "raman_active": true, "kinetic_energy": "F 96%"}, {"frequency_cm-1": 223, "symmetry": "B (⊥ b)", "relative_intensity": 0, "raman_active": true, "kinetic_energy": "F 58%, O 21%, Cr 21%"}, {"frequency_cm-1": 234, "symmetry": "A (∥ b)", "relative_intensity": 0, "raman_active": true, "kinetic_energy": "F 69%, Cr 30%"}, {"frequency_cm-1": 245, "symmetry": "B (⊥ b)", "relative_intensity": 0, "raman_active": true, "kinetic_energy": "F 87%"}, {"frequency_cm-1": 259, "symmetry": "B (⊥ b)", "relative_intensity": 14, "raman_active": true, "kinetic_energy": "F 74%, Cr 24%"}, {"frequency_cm-1": 261, "symmetry": "A (∥ b)", "relative_intensity": 0, "raman_active": true, "kinetic_energy": "F 89%"}, {"frequency_cm-1": 271, "symmetry": "A (∥ b)", "relative_intensity": 0, "raman_active": true, "kinetic_energy": "F 80%, Cr 19%"}, {"frequency_cm-1": 275, "symmetry": "B (⊥ b)", "relative_intensity": 15, "raman_active": true, "kinetic_energy": "F 70%, Cr 26%"}, {"frequency_cm-1": 281, "symmetry": "A (∥ b)", "relative_intensity": 3, "raman_active": true, "kinetic_energy": "F 65%, Cr 35%"}, {"frequency_cm-1": 289, "symmetry": "B (⊥ b)", "relative_intensity": 4, "raman_active": true, "kinetic_energy": "F 68%, Cr 32%"}, {"frequency_cm-1": 294, "symmetry": "A (∥ b)", "relative_intensity": 5, "raman_active": true, "kinetic_energy": "F 78%, Cr 22%"}, {"frequency_cm-1": 294, "symmetry": "B (⊥ b)", "relative_intensity": 1, "raman_active": true, "kinetic_energy": "F 85%"}, {"frequency_cm-1": 309, "symmetry": "B (⊥ b)", "relative_intensity": 2, "raman_active": true, "kinetic_energy": "F 74%, O 19%"}, {"frequency_cm-1": 315, "symmetry": "A (∥ b)", "relative_intensity": 1, "raman_active": true, "kinetic_energy": "F 62%, Cr 24%"}, {"frequency_cm-1": 339, "symmetry": "A (∥ b)", "relative_intensity": 0, "raman_active": true, "kinetic_energy": "F 100%"}, {"frequency_cm-1": 345, "symmetry": "B (⊥ b)", "relative_intensity": 0, "raman_active": true, "kinetic_energy": "F 80%, O 19%"}, {"frequency_cm-1": 353, "symmetry": "A (∥ b)", "relative_intensity": 0, "raman_active": true, "kinetic_energy": "F 57%, O 22%, Cr 21%"}, {"frequency_cm-1": 442, "symmetry": "B (⊥ b)", "relative_intensity": 49, "raman_active": true, "kinetic_energy": "F 88%", "motion": "stretches Cr–F"}, {"frequency_cm-1": 446, "symmetry": "A (∥ b)", "relative_intensity": 2, "raman_active": true, "kinetic_energy": "Cr 73%, F 27%", "motion": "stretches Cr–F"}, {"frequency_cm-1": 450, "symmetry": "B (⊥ b)", "relative_intensity": 20, "raman_active": true, "kinetic_energy": "Cr 70%, F 29%", "motion": "stretches Cr–F"}, {"frequency_cm-1": 458, "symmetry": "B (⊥ b)", "relative_intensity": 10, "raman_active": true, "kinetic_energy": "Cr 68%, F 31%", "motion": "stretches Cr–F"}, {"frequency_cm-1": 476, "symmetry": "A (∥ b)", "relative_intensity": 1, "raman_active": true, "kinetic_energy": "Cr 60%, F 29%", "motion": "stretches Cr–F"}, {"frequency_cm-1": 502, "symmetry": "A (∥ b)", "relative_intensity": 2, "raman_active": true, "kinetic_energy": "Cr 50%, F 29%, O 21%", "motion": "stretches Cr–F"}, {"frequency_cm-1": 502, "symmetry": "B (⊥ b)", "relative_intensity": 41, "raman_active": true, "kinetic_energy": "O 46%, F 46%", "motion": "stretches Cr–F and Cr–O"}, {"frequency_cm-1": 510, "symmetry": "A (∥ b)", "relative_intensity": 0, "raman_active": true, "kinetic_energy": "Cr 59%, F 28%"}, {"frequency_cm-1": 514, "symmetry": "A (∥ b)", "relative_intensity": 27, "raman_active": true, "kinetic_energy": "F 67%, Cr 31%", "motion": "stretches Cr–F"}, {"frequency_cm-1": 518, "symmetry": "B (⊥ b)", "relative_intensity": 97, "raman_active": true, "kinetic_energy": "F 61%, O 22%, Cr 17%", "motion": "stretches Cr–F"}, {"frequency_cm-1": 520, "symmetry": "B (⊥ b)", "relative_intensity": 4, "raman_active": true, "kinetic_energy": "F 73%, Cr 23%", "motion": "stretches Cr–F"}, {"frequency_cm-1": 521, "symmetry": "A (∥ b)", "relative_intensity": 8, "raman_active": true, "kinetic_energy": "F 89%", "motion": "stretches Cr–F"}, {"frequency_cm-1": 522, "symmetry": "B (⊥ b)", "relative_intensity": 12, "raman_active": true, "kinetic_energy": "F 87%", "motion": "stretches Cr–F"}, {"frequency_cm-1": 523, "symmetry": "A (∥ b)", "relative_intensity": 100, "raman_active": true, "kinetic_energy": "F 76%, Cr 24%", "motion": "stretches Cr–F"}, {"frequency_cm-1": 552, "symmetry": "B (⊥ b)", "relative_intensity": 33, "raman_active": true, "kinetic_energy": "F 77%, Cr 20%", "motion": "stretches Cr–F"}, {"frequency_cm-1": 556, "symmetry": "B (⊥ b)", "relative_intensity": 45, "raman_active": true, "kinetic_energy": "F 83%", "motion": "stretches Cr–F"}, {"frequency_cm-1": 617, "symmetry": "A (∥ b)", "relative_intensity": 0, "raman_active": true, "kinetic_energy": "F 99%", "motion": "stretches Cr–F"}, {"frequency_cm-1": 633, "symmetry": "B (⊥ b)", "relative_intensity": 0, "raman_active": true, "kinetic_energy": "F 99%", "motion": "stretches Cr–F"}]}, "structure": {"cell": {"a": 5.251, "b": 4.929, "c": 7.094, "beta": 95.22}, "sites": [["Cr", "2e", 0.0004, 0, 0.2375], ["Cr", "2e", 0.4992, 0.4951, 0.7498], ["O", "1a", 0, 0.126, 0], ["F", "1b", 0, 0.8792, 0.5], ["F", "1c", 0.5, 0.3557, 0], ["F", "1d", 0.5, 0.6328, 0.5], ["F", "2e", 0.1838, 0.6791, 0.1838], ["F", "2e", 0.1845, 0.3106, 0.6853], ["F", "2e", 0.315, 0.1803, 0.3164], ["F", "2e", 0.3152, 0.8107, 0.8175]], "relaxed_in": "r²SCAN+U (U = 1 eV on Cr)", "starting_structure": "a calculated one from the Alexandria database"}, "ground_state": {"method": "r²SCAN+U", "program": "dft", "energy_above_hull_meV_per_atom": 30, "magnetic_order": "ferromagnetic", "kind_of_order_is_decided_in_this_method": false}, "notes_on_the_results": {"notes": ["The second strongest line, at 518 cm⁻¹, is 97% as strong as the strongest, so a small error could make them change places.", "The Born charges, as means over directions and each element's atoms, are 3.40 for Cr, −0.15 for O and −1.22 for F. A line's dipole needn't follow from the mean Born charges, since their principal values run from 2.57 to 3.80 for Cr, from −0.69 to 0.67 for O and from −4.16 to −0.39 for F.", "The remaining notes are on the crystal's structure and ground state.", "The magnetic order is undecided, since the lowest states are too close to rank with confidence."]}, "run_times": {"this_property": ["r²SCAN+U finite-difference Γ-point phonons with their ground state (16 atoms, 140 k-points, spin-polarised): 23 min on 16 vCPUs (Intel Xeon).", "r²SCAN+U single point with Berry-phase polarisation, 49 runs (16 atoms, 336 k-points, spin-polarised): 24 s to 2.0 min each on 16 vCPUs, summing to 58 min.", "HSE06 single point (16 atoms, 48 k-points, spin-polarised): 2.7 min on 16 vCPUs (Intel Xeon).", "HSE06 DFPT permittivity and Born charges with their ground state (16 atoms, 48 k-points, further k-points of its own for the field's response, spin-polarised): 20 min on 32 vCPUs (Intel Xeon).", "Together these used 33 vCPU-hours."]}}